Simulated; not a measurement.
{"formula": "MnSi", "space_group": "P2_13", "property": "dilute substitutional solute", "of": {"solute": "Ga"}, "method": {"name": "r²SCAN supercell, relaxed in a fixed cell and corrected for its strain", "program": "dft", "known_error": "In pure non-magnetic metals, plain r²SCAN missed 22 measured heats of solution by 0.13 eV on average and up to 0.5, 32 changes of volume by 0.6 Å³ and up to 3.8, with transition metals' the worst, and 18 bindings with a vacancy by 0.07 eV and up to 0.2, and all three heats at saturation were 0.3 to 0.7 eV too high; no compound was checked; no magnet was checked in this functional."}, "notes": ["One atom of Ga took the place of one of Si or Mn in a ferromagnetic supercell of 72 atoms that repeats every 10.2 Å, and the atoms were relaxed in the fixed cell. Each of two unlike sites was calculated.", "The remaining notes are on the crystal's structure and ground state.", "r²SCAN can give a metal moments that are too large, or that the real one lacks, and can choose the wrong order."], "structure": {"cell": {"a": 4.557}, "sites": [["Mn", "4a", 0.1109, 0.1109, 0.1109], ["Si", "4a", 0.4047, 0.4047, 0.4047]], "relaxed_in": "r²SCAN", "starting_structure": "a measured one from the Crystallography Open Database"}, "values": {"replaces": "Si", "heat_of_solution_from_its_element_eV": 0.48, "chemical_potential_of_the_replaced_atom_for_that_heat_from_its_element_eV": -0.14, "heat_of_solution_at_saturation_eV": 0.53, "change_of_volume_Å3_per_solute_atom": 4.3}, "ground_state": {"method": "r²SCAN", "program": "dft", "energy_above_hull_meV_per_atom": 0, "magnetic_order": "ferromagnetic"}, "notes_on_the_results": {"notes": ["Its heat of solution on Si is 0.48 eV, counted from α-Ga (space group Cmce). That is for the growth of the host that favours the solute most, with a chemical potential, counted from the element at 0 K, of −0.14 eV for Si, in equilibrium with solid Mn₅Si₃ from the Materials Project. The heat would be 1.56 eV on Mn, in the growth that favours each. So those differences needn't be site preferences. The Ga prefers the site of Si to that of Mn by 1.16 eV where the host is grown poorest in Si, and the site of Si to that of Mn by 1.00 eV where it is poorest in Mn. At saturation the heat on Si is 0.53 eV, with chemical potentials, counted from the elements at 0 K, of −0.05 eV for Ga and −0.14 eV for Si, in equilibrium with solid Mn₅Si₃ from the Materials Project and solid MnGa₄ from the Materials Project. The higher the heat at saturation, the less dissolves.", "With the Ga on Si, relaxing moves the nearest atoms: 7 Mn by 0.06 Å outwards on average. The Ga stays on the site, and as nearest neighbours has 7 Mn at 2.39 to 2.58 Å and 6 Si at 2.80 Å. By the cell's stress and the host's bulk modulus, each atom of Ga would swell the crystal by 4.3 Å³, or 36% of a mean atom's volume. The Ga has next to no moment. It changes the crystal's net moment by +0.77 μB.", "On Mn the Ga would change the volume by +0.4 Å³, and has 7 Si at 2.51 to 2.59 Å and 6 Mn at 2.67 to 2.85 Å.", "No site between the atoms was calculated. Each cell was relaxed again after the Ga had been pushed 0.3 Å off its place, so that no symmetry could hold it. That gained no more than 0.02 eV. A lower form may still have been missed. Zero-point motion and the entropy of vibrations are left out."]}, "run_times": {"this_property": ["Choice of a supercell: 3 s on 16 vCPUs (AMD EPYC).", "r²SCAN single point, 3 runs (8 atoms, 1,458 k-points, spin-polarised): 27 to 28 s each on 4 vCPUs (AMD EPYC), summing to 83 s.", "r²SCAN single point, 2 runs (72 atoms, 162 k-points, spin-polarised): 6.2 to 6.7 min each on 32 vCPUs (AMD EPYC).", "r²SCAN relaxation in a fixed cell, 6 runs (72 atoms, 3×3×3 k-mesh, spin-polarised): from 3.2 min (4 steps) to 5.0 min (6 steps) on 16 vCPUs (AMD EPYC), summing to 23 min.", "Together these used 13 vCPU-hours.", "Its runs, timed or not, include those on the perfect crystal, but not any shared ones behind its elements' energies and its competing phases."]}}